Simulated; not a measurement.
{"formula": "La4Pd12Ga", "space_group": "Im-3m", "property": "electric field gradients and quadrupole couplings", "method": {"name": "r²SCAN", "program": "our DFT code", "known_error": "In our tests on 74 crystals, 83 quadrupole couplings of various elements lay typically 10% from the measured ones, and within 25% four times in five, though small ones can be far off."}, "notes": ["The gradients are for atoms at rest. Vzz is the tensor's principal value of largest size. A coupling is the size of eQVzz/h, for the isotope's tabulated quadrupole moment Q (Stone, IAEA, INDC(NDS)-0833, 2021). A site's number counts its element's sites in the structure's order."], "caution": "Some of these results are doubtful; see the notes after them.", "structure": {"cell": {"a": 8.6}, "sites": [["La", "8c", 0.25, 0.25, 0.25], ["Pd", "12d", 0.25, 0, 0.5], ["Pd", "12e", 0.2887, 0, 0], ["Ga", "2a", 0, 0, 0]], "relaxed_in": "r²SCAN", "starting_structure": "a guess, made by putting other elements into another crystal's structure, and relaxing or resizing it with learned potentials"}, "values": {"sites": {"La": {"Vzz_1e21_V_per_m2": -3.27, "asymmetry": 0.0, "Vzz_axis": "along ⟨111⟩", "isotope": "139La", "quadrupole_coupling_size_MHz": 16.3, "highest_NQR_line_MHz": 3.49}, "Pd1": {"Vzz_1e21_V_per_m2": -10.9, "asymmetry": 0.0, "isotope": "105Pd", "quadrupole_coupling_size_MHz": 173, "highest_NQR_line_MHz": 52.0}, "Pd2": {"Vzz_1e21_V_per_m2": -7.45, "asymmetry": 0.0, "isotope": "105Pd", "quadrupole_coupling_size_MHz": 119, "highest_NQR_line_MHz": 35.7}, "Ga": {"Vzz_1e21_V_per_m2": 0.0}}}, "ground_state": {"method": "r²SCAN", "program": "our DFT code", "energy_above_hull_meV_per_atom": 0, "magnetic_order": "none"}, "notes_on_the_results": {"notes": ["Among the atoms of La, Vzz lies along 4 different directions.", "The gradient at Pd1 and Pd2 is what is left of large parts that cancel. In our repeats of gradients over 0.3 × 10²¹ V/m² that passed our other checks, our DFT code's and VASP's sizes differed by over a quarter at 3 of 36 sites of Pd and 12 of 55 of Pt.", "At Pd1 and Pd2, a coarser mesh of k-points may change the gradient by up to a quarter, or by 0.04 × 10²¹ V/m² where it is small."]}, "run_times": {"this_property": ["Our DFT code, r²SCAN single point with electric field gradients (17 atoms, 9×9×9 k-mesh): 15 s on 16 vCPUs (Intel Xeon).", "Our DFT code, r²SCAN single point with electric field gradients (17 atoms, 7×7×7 k-mesh): 21 s on 4 vCPUs (AMD EPYC).", "Together these used 5.4 vCPU-minutes."]}}